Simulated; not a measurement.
{"formula": "Sr2AlO3F", "space_group": "P4/nmm", "property": "phonon spectrum", "method": {"name": "harmonic phonons by finite displacements in r²SCAN", "program": "The DFT code for the forces and phonopy 4.13 for the interpolation, with our own scripts for the force constants and sums", "known_error": "In our tests of r²SCAN on insulators without moments, the highest optical frequency at Γ, without any longitudinal shift, was typically 1.3% from the measured one (91 crystals) and the entropy at 298 K 1.2% (62), with nine in ten within about 6 and 4%, but one soft polar mode was 30% too low."}, "notes": ["The force constants are from frozen waves at 8 distinct wavevectors, on a superlattice that is at least 10 Å across.", "The LO–TO splitting is from Born charges and ε∞ found by perturbation theory with r²SCAN.", "The optical frequencies at Γ are without the shift of the longitudinal modes.", "The sums over the modes are given whether or not the crystal survives to each temperature, and leave out anharmonicity and thermal expansion.", "An instability between the calculated wavevectors could be missed, as could a weak one to a uniform strain.", "The Debye temperature is that of a Debye spectrum with the same mean frequency, and can lie far from the usual one, which rests on the sound waves.", "The dispersion's lines are in the reciprocal axes of the conventional cell, and run from Γ up to the wave that doubles the primitive cell. A point with * is interpolated, which is least sure for the lowest branches, and can make a real mode imaginary. At ζ = 0 the longitudinal modes have their shift for that direction.", "The remaining notes are on the crystal's structure and ground state.", "The gap in r²SCAN is typically 20 to 30% too narrow, by our tests."], "values": {"has_imaginary_modes": false, "highest_frequency_cm-1": 743, "optical_frequencies_at_gamma_cm-1": [66, 66, 114, 114, 131, 131, 140, 148, 149, 149, 181, 181, 212, 228, 228, 232, 232, 242, 250, 294, 301, 304, 305, 314, 314, 326, 326, 428, 428, 428, 428, 550, 563, 627, 627, 627, 627, 671, 715], "highest_longitudinal_frequency_at_gamma_cm-1": 743, "frequencies_at_zone_boundary_cm-1": {"Z": [35, 35, 50, 50, 69, 87, 120, 120, 128, 128, 149, 149, 181, 181, 197, 206, 230, 230, 230, 230, 258, 261, 304, 304, 309, 315, 315, 325, 325, 365, 428, 428, 428, 428, 563, 575, 627, 627, 627, 627, 715, 743], "R": [118, 118, 128, 128, 133, 133, 138, 138, 148, 148, 165, 165, 166, 166, 208, 208, 236, 236, 256, 256, 273, 273, 297, 297, 375, 375, 391, 391, 436, 436, 446, 446, 463, 463, 584, 584, 601, 601, 610, 610, 674, 674], "X": [118, 118, 128, 128, 130, 130, 137, 137, 146, 146, 165, 165, 178, 178, 197, 197, 239, 239, 254, 254, 273, 273, 299, 299, 375, 375, 391, 391, 436, 436, 446, 446, 463, 463, 584, 584, 601, 601, 610, 610, 674, 674], "M": [122, 122, 141, 141, 146, 146, 146, 146, 164, 164, 168, 168, 172, 172, 221, 221, 227, 227, 232, 232, 232, 232, 262, 262, 363, 363, 384, 384, 391, 391, 397, 397, 513, 513, 514, 514, 567, 567, 611, 611, 728, 728], "A": [129, 129, 132, 132, 139, 139, 156, 156, 162, 162, 166, 166, 175, 175, 218, 218, 226, 226, 232, 232, 236, 236, 261, 261, 363, 363, 384, 384, 391, 391, 397, 397, 513, 513, 514, 514, 567, 567, 611, 611, 728, 728]}, "dispersion_cm-1": {"(ζ, 0, 0)": {"ζ = 0": [0, 0, 0, 66, 66, 114, 115, 131, 131, 140, 148, 149, 164, 181, 181, 212, 228, 232, 232, 242, 250, 274, 294, 301, 304, 305, 314, 321, 326, 326, 428, 428, 428, 550, 560, 563, 627, 627, 627, 671, 694, 715], "ζ = 1/4*": [81, 90, 102, 107, 117, 117, 125, 130, 141, 152, 159, 162, 178, 180, 183, 184, 236, 246, 247, 253, 257, 270, 277, 299, 331, 337, 339, 350, 379, 385, 430, 431, 518, 525, 531, 570, 601, 616, 616, 656, 693, 695], "ζ = 1/2": [118, 118, 128, 128, 130, 130, 137, 137, 146, 146, 165, 165, 178, 178, 197, 197, 239, 239, 254, 254, 273, 273, 299, 299, 375, 375, 391, 391, 436, 436, 446, 446, 463, 463, 584, 584, 601, 601, 610, 610, 674, 674]}, "(ζ, ζ, 0)": {"ζ = 0": [0, 0, 0, 66, 66, 114, 115, 131, 131, 140, 148, 149, 164, 181, 181, 212, 228, 232, 232, 242, 250, 274, 294, 301, 304, 305, 314, 321, 326, 326, 428, 428, 428, 550, 560, 563, 627, 627, 627, 671, 694, 715], "ζ = 1/4": [91, 106, 112, 116, 129, 137, 138, 140, 141, 155, 160, 164, 171, 178, 194, 199, 228, 233, 240, 245, 262, 277, 295, 301, 315, 334, 362, 369, 415, 420, 458, 459, 496, 497, 527, 527, 548, 572, 613, 641, 725, 725], "ζ = 1/2": [122, 122, 141, 141, 146, 146, 146, 146, 164, 164, 168, 168, 172, 172, 221, 221, 227, 227, 232, 232, 232, 232, 262, 262, 363, 363, 384, 384, 391, 391, 397, 397, 513, 513, 514, 514, 567, 567, 611, 611, 728, 728]}, "(0, 0, ζ)": {"ζ = 0": [0, 0, 0, 66, 66, 114, 114, 131, 131, 140, 149, 149, 162, 181, 181, 212, 228, 228, 232, 232, 250, 287, 294, 304, 305, 314, 314, 326, 326, 366, 428, 428, 428, 428, 563, 575, 627, 627, 627, 627, 715, 743], "ζ = 1/4*": [21, 21, 39, 59, 59, 116, 116, 116, 130, 130, 149, 149, 181, 181, 182, 211, 229, 229, 232, 232, 252, 274, 304, 304, 304, 315, 315, 325, 325, 366, 428, 428, 428, 428, 563, 575, 627, 627, 627, 627, 715, 743], "ζ = 1/2": [35, 35, 50, 50, 69, 87, 120, 120, 128, 128, 149, 149, 181, 181, 197, 206, 230, 230, 230, 230, 258, 261, 304, 304, 309, 315, 315, 325, 325, 365, 428, 428, 428, 428, 563, 575, 627, 627, 627, 627, 715, 743]}}, "density_of_states": {"bin_width_cm-1": 40, "percent_of_modes": [0, 1, 5, 19, 11, 7, 9, 6, 5, 5, 5, 5, 4, 2, 5, 5, 1, 3, 2]}, "mean_frequency_cm-1": 319, "mean_frequency_by_element_cm-1": {"Sr": 156, "Al": 432, "O": 431, "F": 198}, "debye_temperature_of_the_mean_frequency_K": 613, "widest_gap_cm-1": 0, "zero_point_energy_meV_per_atom": 59.4, "vibrational_free_energy_meV_per_atom": {"50 K": 59, "100 K": 58, "200 K": 48, "298 K": 30, "600 K": -63, "1000 K": -242}, "vibrational_entropy_J_per_K_mol_atoms": {"50 K": 1.1, "100 K": 5.1, "200 K": 13.9, "298 K": 21.2, "600 K": 36.6, "1000 K": 48.9}, "isochoric_heat_capacity_J_per_K_mol_atoms": {"50 K": 3.0, "100 K": 9.0, "200 K": 16.4, "298 K": 20.0, "600 K": 23.5, "1000 K": 24.4}, "isochoric_specific_heat_at_298_K_J_per_g_K": 0.52, "mean_on_site_force_constant_N_per_m": {"Sr": 146, "Al": 332, "O": 199, "F": 49}, "rms_displacement_along_one_axis_at_298_K_Å": {"Sr": 0.071, "Al": 0.063, "O": 0.076, "F": 0.115}, "rms_displacement_along_one_axis_at_0_K_Å": {"Sr": 0.037, "Al": 0.042, "O": 0.054, "F": 0.07}, "rms_displacement_by_axis_at_298_K_Å": {"Sr": {"c": 0.069, "perpendicular to c": 0.072}, "Al": {"c": 0.067, "perpendicular to c": 0.061}, "O": {"c": 0.081, "perpendicular to c": 0.074}, "F": {"c": 0.098, "perpendicular to c": 0.122}}}, "structure": {"origin_choice": 2, "cell": {"a": 3.725, "c": 13.21}, "sites": [["Sr", "2c", 0.25, 0.25, 0.1018], ["Sr", "2c", 0.25, 0.25, 0.3765], ["Al", "2c", 0.25, 0.25, 0.7743], ["O", "2c", 0.25, 0.25, 0.9117], ["O", "4f", 0.75, 0.25, 0.2513], ["F", "2c", 0.25, 0.25, 0.5686]], "relaxed_in": "r²SCAN", "starting_structure": "a calculated one, made by putting other elements into a structure from the Materials Project or the Crystallography Open Database and relaxing it with the learned potential PET-OMat"}, "ground_state": {"method": "r²SCAN", "program": "dft", "energy_above_hull_meV_per_atom": 17, "magnetic_order": "none"}, "notes_on_the_results": {"notes": ["The zone's boundary is listed only where a wave doubles the cell. The softest mode there has 69% of its kinetic energy on Sr, 19% on O and 11% on Al, and moves the atoms mostly perpendicular to c.", "The spectrum has no gap wider than 6 cm⁻¹."]}, "run_times": {"this_property": ["r²SCAN single point (14 atoms, 128 k-points): 18 s on 4 vCPUs (AMD EPYC).", "r²SCAN single point, 54 runs: from 8 s (14 atoms, 128 k-points) to 34 s (56 atoms, 32 k-points) on 16 vCPUs (AMD EPYC), summing to 15 min.", "r²SCAN DFPT permittivity and Born charges with their ground state (14 atoms, 50 k-points, further k-points of its own for the field's response): 9 s on 16 vCPUs (AMD EPYC).", "phonopy, phonon spectrum and thermal properties from given force constants (14 atoms): 2 s on 4 vCPUs (AMD EPYC).", "phonopy, phonon density of states from given force constants (14 atoms): 2 s on 4 vCPUs (AMD EPYC).", "phonopy, phonon dispersion from given force constants (14 atoms): 2 s on 4 vCPUs (AMD EPYC).", "Together these used 4.2 vCPU-hours."]}}